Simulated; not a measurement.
{"material": "amorphous HfAl₂O₅", "defect": "Se in place of O", "method": "These results are calculated by density functional theory, in the hybrid HSE06 unless a key names another functional. The film is modelled by 6 periodic cells, with no surface, which were chosen from 8 for a low energy and a wide gap. First the learned potential PET-MAD-S 1.6 quenched them from the melt at about 70 K/ps, with springs to keep hot anions from pairing. r²SCAN then aged each by keeping whichever of over 100 local disturbances lowered it, and r²SCAN+rVV10 relaxed it to zero stress. Plain r²SCAN then relaxed its atoms once more. Each site is a random O atom of a cell. The film only relaxes about the defect, and isn't melted or annealed with it, so an impurity that was there during growth may be bonded otherwise. Our plane-wave PAW DFT code relaxed each charge at fixed volume and spin, first in r²SCAN (500 eV) from distorted starts and from the neighbouring charges' structures, and then in HSE06 (450 eV) from the best of those, at the k-point (¼, ¼, ¼), with Γ too for the band edges. Spin–orbit coupling and zero-point motion are left out. Charged cells have Kumagai and Oba's correction, and vertical levels that of Gake et al., both in our own code, with the film's dielectric constants from perturbation theory in r²SCAN, at Γ in one to three of its cells.", "known_error": "In our tests, mostly on vacancies, H and main-group guests in oxides and nitrides, a site's thermodynamic level in HSE06 moved by 0.05 eV in VASP at the same structures (root mean square), by 0.2 in a cell four times as large, and by 0.2 with 60% more starts, which moved a mean of six sites by 0.1. Most hardly moved, and a few by 1 eV or more. Those starts moved HSE06's vertical levels by 0.4 eV, and formation energies in both HSE06 and r²SCAN by 0.2, apart from two sites in Si₃N₄. Where we compared them, HSE06's gaps of such cells lay from about 1.5 eV under measured ones (SiO₂ and AlN) to about 1 over (Nb₂O₅), so whether a level near an edge is in a real film's gap isn't settled.", "check_against_measurements": "In HSE06, eleven vertical levels in amorphous oxides were 0.9 eV from measured absorption, photoemission and detrapping energies (root mean square), which misses our bar of 0.6, though an absorption also has the attraction that these leave out. The error in a change was 1.2 eV, against 2.1 for predicting none. HSE06's thermodynamic levels in two silicate glasses failed against redox potentials in melts: under 80% of pairs were in order, and changes were worse than predicting none. A melt compensates each charge and these cells don't, and the errors follow the defect's charge, by about 1 eV for each unit.", "definitions": "A level is the Fermi level at which two relaxed charges are equal in energy, whatever barrier lies between them. A vertical level keeps the atoms of its first charge, and has no attraction between electron and hole. Each method's edges are its own highest filled and lowest empty levels of the same cell with nothing added. They can be tail states, and they and the film's own traps can lie on the miscoordinated atoms that a fast quench leaves. U is the level at which a charge gains an electron less that at which it loses one. It is given only at sites where every carrier is on or beside the defect, so its mean needn't be the difference of the mean levels. A carrier counts as spread if under about half of it lies in a sphere of 15 atoms' volume. So small a cell can't hold a shallow, hydrogen-like state. A state with no unpaired electron is spin-restricted. Each method has its own state of each charge, which is the lowest that it found, except that one with a spread carrier has to be 0.7 eV lower to count, and one with a carrier trapped elsewhere 0.5 eV. Charges that weren't tried can be lower, as the film itself can trap further carriers. A bond is any contact within 0.45 Å of the covalent radii's sum that no third atom bridges at over 80°. Formation energies have the Fermi level at the method's own valence edge, and exchange atoms with trigonal Se and O₂ molecules. They leave out what the glass itself gained, where undoing the defect shows a gain. An atom's spin or share is that in its Voronoi cell.", "charges_tried": ["+2", "+1", "0", "−1"], "site": "1 of 6", "place_angstrom": [2.28, 8.47, 3.8], "bonds_of_the_O_that_was_there_in_r2scan": "Al at 1.71, Al at 1.88, Hf at 2.08 Å", "the_host_cells_atoms_by_number_of_bonds_in_r2scan": {"Al": {"4": 7, "5": 19, "6": 2}, "Hf": {"5": 1, "6": 4, "7": 8, "8": 1}, "O": {"2": 2, "3": 48, "4": 20}}, "structure_before_relaxing_made_from_the_r2scan_host": {"lattice_angstrom": [[10.701, 0.429, -0.087], [0.432, 10.55, 0.058], [-0.091, 0.06, 11.03]], "positions_angstrom": {"Al1": [8.18, 1.33, 3.96], "Al2": [1.84, 8.14, 5.42], "Al3": [6.03, 7.65, 1.26], "Al4": [7.5, 6.1, 3.25], "Al5": [4.05, 1.26, 1.24], "Al6": [1.04, 1.0, 4.58], "Al7": [5.02, 3.07, 10.17], "Al8": [5.67, 1.06, 7.17], "Al9": [3.54, 5.79, 11.49], "Al10": [9.41, 4.62, 0.32], "Al11": [4.93, 4.91, 3.36], "Al12": [7.87, 7.43, 9.69], "Al13": [9.04, 1.75, 6.68], "Al14": [6.92, 3.25, 7.72], "Al15": [5.75, 8.58, 8.24], "Al16": [3.57, 0.97, 8.9], "Al17": [7.53, 7.32, 6.59], "Al18": [1.52, 2.68, 6.97], "Al19": [4.56, 9.72, 5.93], "Al20": [3.55, 9.8, 3.42], "Al21": [8.38, 9.15, 2.15], "Al22": [6.75, 5.09, 10.49], "Al23": [5.56, 7.41, 4.66], "Al24": [1.27, 4.99, 5.55], "Al25": [7.17, 3.0, 2.05], "Al26": [10.53, 2.21, 2.16], "Al27": [9.54, 9.46, 4.95], "Al28": [5.02, 1.67, 4.08], "Hf29": [1.59, 10.29, 7.63], "Hf30": [3.28, 8.94, -0.15], "Hf31": [6.68, 10.73, 10.71], "Hf32": [8.6, 4.65, 5.59], "Hf33": [10.26, 10.85, 10.45], "Hf34": [10.01, 4.77, 8.39], "Hf35": [0.98, 8.99, 2.26], "Hf36": [10.34, 6.63, 2.71], "Hf37": [1.98, 3.88, 2.41], "Hf38": [4.54, 4.37, 6.23], "Hf39": [2.85, 7.07, 8.22], "Hf40": [10.35, 7.93, 7.48], "Hf41": [1.39, 2.87, 10.62], "Hf42": [0.49, 6.99, 10.68], "O43": [7.77, 4.12, 0.75], "O44": [2.21, -0.12, 9.38], "O45": [5.91, 6.91, 2.87], "O46": [3.92, 5.57, 7.66], "O47": [8.78, 2.19, 2.43], "O48": [4.36, 7.45, 0.81], "O49": [1.09, 3.23, 8.57], "O50": [11.25, 6.41, 8.71], "O51": [6.91, 9.18, 9.52], "O52": [6.84, 9.27, 1.28], "O53": [7.34, 1.5, 7.35], "O54": [7.25, 6.62, 4.98], "O55": [9.96, 6.26, 0.68], "O56": [0.4, 1.39, 6.24], "O57": [4.9, 4.82, 10.82], "O58": [1.22, 8.4, 8.51], "O59": [2.63, 2.28, 1.32], "O60": [0.47, 9.01, 6.15], "O61": [5.11, 2.75, 7.21], "O62": [5.61, 2.14, 0.77], "O63": [2.95, 10.68, 4.95], "O64": [8.56, 2.8, 5.08], "O65": [6.7, 4.52, 6.45], "O66": [4.15, 0.7, 2.89], "O67": [4.6, 5.9, 4.83], "O68": [1.1, 2.42, 3.57], "O69": [1.18, 7.02, 1.69], "O70": [2.02, 4.62, 0.33], "O71": [8.42, 10.05, 3.61], "O72": [3.07, 8.68, 6.64], "O73": [6.48, 3.74, 9.33], "O74": [4.26, 8.16, 9.1], "O75": [5.04, 10.22, 7.71], "O76": [9.79, 9.53, 1.17], "O77": [8.03, 0.95, 10.65], "O78": [5.19, 0.65, 5.5], "O79": [3.66, 5.06, 2.17], "O80": [6.91, 6.78, 0.01], "O81": [4.58, 10.53, 11.15], "O82": [8.78, 3.42, 7.53], "O83": [1.17, 5.21, 3.82], "O84": [10.11, 3.74, 10.13], "O85": [3.32, 2.5, 9.88], "O86": [9.06, 6.25, 7.04], "O87": [5.36, 1.34, 9.22], "O88": [10.69, 4.52, 6.23], "O89": [0.11, 0.19, 3.27], "O90": [10.96, 1.52, 0.46], "O91": [6.58, 1.87, 3.36], "O92": [1.4, 6.61, 6.29], "O93": [8.47, 5.59, 9.7], "O94": [8.94, 0.54, 5.42], "O95": [8.76, 8.59, 6.32], "O96": [2.52, 6.86, 10.29], "O97": [2.85, 9.69, 1.76], "O98": [2.57, 1.3, 7.43], "O99": [10.47, 8.35, 3.78], "O100": [6.9, 7.16, 8.23], "O101": [4.43, 3.36, 4.22], "O102": [6.62, 4.52, 2.99], "O103": [9.51, 8.24, 9.44], "O104": [2.5, 3.84, 6.05], "O105": [8.4, 7.4, 2.43], "O106": [5.84, 8.25, 6.37], "O107": [10.1, 0.73, 8.36], "O108": [1.08, 8.97, 11.05], "O109": [10.76, 3.94, 1.51], "O110": [9.09, 5.32, 3.73], "O111": [4.79, 8.92, 4.29], "Se112": [2.28, 8.47, 3.8]}}, "gap_in_hse06_ev": 5.98, "gap_in_r2scan_ev": 4.72, "levels": [{"charges": "+2/+1", "above_valence_edge_in_hse06_ev": 2.83, "below_conduction_edge_in_hse06_ev": 3.15, "above_valence_edge_in_r2scan_ev": 1.9}, {"charges": "+1/0", "above_valence_edge_in_hse06_ev": 2.84, "below_conduction_edge_in_hse06_ev": 3.14, "above_valence_edge_in_r2scan_ev": 2.03}, {"charges": "0/−1", "above_valence_edge_in_hse06_ev": 5.26, "below_conduction_edge_in_hse06_ev": 0.72, "above_valence_edge_in_r2scan_ev": 4.34, "notes_on_hse06": ["Here a carrier lies mainly on the film's atoms beyond the defect's first neighbours at charge −1, in a trap that the film has anyway or that the defect made."]}], "vertical_levels": [{"from_charge": "+2", "to_charge": "+1", "above_valence_edge_in_hse06_ev": 5.41, "below_conduction_edge_in_hse06_ev": 0.57}, {"from_charge": "+1", "to_charge": "+2", "above_valence_edge_in_hse06_ev": 0.86, "below_conduction_edge_in_hse06_ev": 5.12}, {"from_charge": "+1", "to_charge": "0", "above_valence_edge_in_hse06_ev": 4.31, "below_conduction_edge_in_hse06_ev": 1.67}, {"from_charge": "0", "to_charge": "+1", "above_valence_edge_in_hse06_ev": 1.3, "below_conduction_edge_in_hse06_ev": 4.68}], "u_by_charge_in_hse06_ev": {"+1": 0.01}, "states_in_hse06": [{"charge": "+2", "unpaired_electrons": 0, "carriers": "on or beside the defect", "lowest_of_the_charges_tried_at_fermi_levels": "below 2.83 eV", "formation_energy_in_r2scan_ev": 1.62, "correction_included_in_hse06_ev": 0.87, "bonds_of_the_added_Se": "O at 1.89, Al at 2.44, Al at 2.62 Å", "new_bonds_between_anions": ["O69–Se112 at 1.89 Å"], "other_minima": [{"uncorrected_energy_over_this_in_hse06_ev": 0.16, "unpaired_electrons": 0}, {"uncorrected_energy_over_this_in_hse06_ev": 0.8, "unpaired_electrons": 2}], "unpaired_electrons_tried_in_either_method": [0, 2], "starts": {"HSE06": 3, "r²SCAN": 12}, "largest_force_ev_per_angstrom": 0.038, "relaxed_positions_of_atoms_that_moved_over_0.15_angstrom": {"Al2": [1.76, 8.31, 5.33], "Al6": [0.48, 0.85, 4.57], "Al11": [4.87, 4.74, 3.38], "Al15": [5.79, 8.53, 8.4], "Al16": [3.58, 0.93, 9.07], "Al18": [1.73, 2.59, 7.01], "Al19": [4.69, 9.52, 6.08], "Al26": [10.39, 2.18, 1.98], "Hf33": [10.22, 10.71, 10.31], "Hf35": [0.87, 9.15, 2.2], "Hf37": [1.86, 3.73, 2.48], "Hf42": [0.54, 6.86, 10.61], "O45": [5.99, 7.07, 2.89], "O47": [8.67, 2.26, 2.35], "O51": [6.94, 9.13, 9.67], "O53": [7.35, 1.42, 7.21], "O55": [10.13, 6.29, 0.84], "O56": [0.56, 1.41, 6.31], "O60": [0.42, 9.01, 6.3], "O63": [2.16, 10.06, 4.53], "O68": [0.96, 2.25, 3.56], "O69": [1.4, 7.03, 2.08], "O75": [5.2, 10.1, 7.76], "O78": [5.0, 0.57, 5.52], "O79": [3.63, 4.86, 2.16], "O83": [1.09, 5.09, 3.88], "O89": [-0.23, 0.22, 3.01], "O90": [10.88, 1.44, 0.32], "O94": [9.4, 0.7, 5.19], "O98": [2.74, 1.2, 7.47], "O99": [10.65, 8.5, 3.88], "O105": [8.47, 7.47, 2.58], "O108": [1.04, 8.81, 11.12], "O111": [4.54, 8.83, 4.38], "Se112": [2.78, 7.34, 3.33]}}, {"charge": "+1", "unpaired_electrons": 1, "carriers": "on or beside the defect", "lowest_of_the_charges_tried_at_fermi_levels": "above 2.83 eV and below 2.84 eV", "formation_energy_in_r2scan_ev": 3.52, "correction_included_in_hse06_ev": 0.31, "bonds_of_the_added_Se": "Al at 2.30, Al at 2.66, Hf at 2.91 Å", "atoms_with_most_spin": [{"atom": "Se112", "spin": 0.64}, {"atom": "O111", "spin": 0.15, "from_the_added_atom_angstrom": 2.6, "bonds": "Al at 1.78, Al at 1.83, Al at 1.83 Å"}], "unpaired_electrons_tried_in_either_method": [1], "starts": {"HSE06": 1, "r²SCAN": 16}, "largest_force_ev_per_angstrom": 0.019, "relaxed_positions_of_atoms_that_moved_over_0.15_angstrom": {"Al2": [1.89, 8.33, 5.45], "Al6": [0.51, 0.85, 4.56], "Al11": [4.9, 4.76, 3.39], "Al19": [4.72, 9.57, 6.07], "Al26": [10.44, 2.18, 2.0], "Hf37": [1.88, 3.76, 2.45], "O53": [7.41, 1.43, 7.22], "O63": [2.27, 10.17, 4.67], "O67": [4.78, 5.8, 4.84], "O68": [0.95, 2.27, 3.56], "O72": [3.11, 8.8, 6.72], "O75": [5.21, 10.13, 7.75], "O79": [3.65, 4.88, 2.19], "O89": [-0.12, 0.18, 2.98], "O90": [10.9, 1.52, 0.3], "O94": [9.42, 0.68, 5.13], "Se112": [2.81, 7.36, 3.58]}}, {"charge": "0", "unpaired_electrons": 0, "lowest_of_the_charges_tried_at_fermi_levels": "above 2.84 eV and below 5.26 eV", "formation_energy_in_r2scan_ev": 5.55, "bonds_of_the_added_Se": "Al at 2.21, Al at 2.47, Hf at 2.73 Å", "unpaired_electrons_tried_in_either_method": [0], "starts": {"HSE06": 1, "r²SCAN": 9}, "largest_force_ev_per_angstrom": 0.017, "relaxed_positions_of_atoms_that_moved_over_0.15_angstrom": {"Al2": [1.89, 8.11, 5.56], "Al20": [3.75, 9.83, 3.36], "O63": [2.93, 10.5, 4.85], "O67": [4.75, 5.86, 4.86], "O111": [5.09, 9.11, 4.28], "Se112": [2.79, 7.57, 3.62]}}, {"charge": "−1", "unpaired_electrons": 1, "carriers": "some trapped elsewhere in the film", "lowest_of_the_charges_tried_at_fermi_levels": "above 5.26 eV", "formation_energy_in_r2scan_ev": 9.89, "correction_included_in_hse06_ev": -0.04, "bonds_of_the_added_Se": "Al at 2.20, Al at 2.46, Hf at 2.76 Å", "atoms_with_most_spin": [{"atom": "Hf37", "spin": 0.44, "from_the_added_atom_angstrom": 3.9, "bonds": "O at 2.08, O at 2.10, O at 2.11, O at 2.15, O at 2.15, O at 2.29 Å"}, {"atom": "Hf36", "spin": 0.24, "from_the_added_atom_angstrom": 3.5, "bonds": "O at 2.05, O at 2.09, O at 2.10, O at 2.10, O at 2.13, O at 2.15 Å"}], "other_minima": [{"uncorrected_energy_over_this_in_hse06_ev": 0.86, "unpaired_electrons": 1, "carriers": "on or beside the defect"}], "unpaired_electrons_tried_in_either_method": [1], "starts": {"HSE06": 3, "r²SCAN": 10}, "largest_force_ev_per_angstrom": 0.016, "relaxed_positions_of_atoms_that_moved_over_0.15_angstrom": {"Al20": [3.73, 9.86, 3.36], "Hf37": [1.85, 3.98, 2.45], "O63": [2.9, 10.55, 4.83], "O67": [4.76, 5.88, 4.84], "O69": [1.07, 7.08, 1.6], "O78": [5.1, 0.77, 5.55], "O83": [1.12, 5.19, 3.98], "O92": [1.39, 6.62, 6.45], "O109": [10.73, 3.8, 1.38], "O111": [5.08, 9.14, 4.27], "Se112": [2.8, 7.6, 3.61]}}]}